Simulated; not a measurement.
{"material": "P2₁3 CoSi(110) on P6/mmm TaB₂(10-11)", "family": "joints between two conductors", "design": {"substrate": "TaB2", "film": "CoSi", "fit": 1}, "method": "One abrupt interface between two stoichiometric slabs in vacuum, at 0 K, with the film strained to the substrate. Indices are on the axes of each space group's standard setting. Each crystal was relaxed beforehand in r²SCAN+rVV10 in VASP. The learned potential PET-MAD ranked its faces and endings, and with D3 chose the arrangement, and but for magnetic metals and some other magnets set the film's thinning and inner displacements and each slab's far face, which DFT holds as they are. r²SCAN+rVV10 in our DFT code (PAW, 480 eV, dipole correction) relaxed up to 6 Å on each side of the interface, and the same atoms of each slab alone, for up to three pairs of endings. The values are those of the pair with the highest work of separation less the cost of its two cuts, which is the potential's less what the bare slabs gain in DFT.", "check_against_measurements": {"summary": "The works were compared with published values for 30 pairs. The 6 pairs of solid elements, whose values rest on estimated surface energies, were 0.27 J/m² off (root mean square), but the 24 of a metal on a carbide, nitride or boride, mostly measured as liquid drops and then raised by 28% (the median by which the solid metals' calculated surface energies exceed their liquids' measured surface tensions), were 1.3 J/m² too high on average, and their differences hardly beat predicting none (1.15 against 1.26 J/m²). The work functions of 41 faces, nearly all of elements, were 0.31 eV off, and 0.11 eV too low on average. Works between other compounds, and the distance, are unchecked. About a fifth of the library was added after this comparison: most of its magnets, ordered alloys and semimetals, every crystal of over 24 atoms, and those with Pr, Nd or a noble gas.", "properties": {"work of separation": {"bar": "missed, with an error in a change of 1.18 J/m², against a bar of 0.45 and 1.44 for predicting no change", "least_change_taken_as_resolved": "1.45 J/m²"}, "contact potential": {"bar": "missed, with an error in a change of 0.41 eV, against a bar of 0.30 and 0.82 for predicting no change", "least_change_taken_as_resolved": "0.45 eV"}}}, "warnings": ["Nothing tests how far the two crystals would react in time, or whether this interface could be grown. Other faces, endings or oxygen contents can give very different values."], "substrate": {"formula": "TaB2", "space_group": "P6/mmm", "lattice_lengths_A": [3.082, 3.082, 3.31], "face": "(10-11)", "cells_in_the_ending": 1, "outer_planes_before_relaxing": "B, Ta at 0.3 Å, B at 0.7 Å, B at 2.1 Å", "on_the_relaxed_bare_face": "each element's outermost atom lies at a depth of 0.0 Å for B and 0.4 Å for Ta", "bare_work_function_eV": 4.5}, "film": {"formula": "CoSi", "space_group": "P2_13", "lattice_lengths_A": [4.376, 4.376, 4.376], "face": "(110)", "cells_in_the_ending": 1, "outer_planes_before_relaxing": "Si, CoSi at 0.6 Å, Co₂ at 1.4 Å, CoSi at 2.1 Å", "on_the_relaxed_bare_face": "each element's outermost atom lies at a depth of 0.0 Å for Si and 0.6 Å for Co", "note": "The lattice lengths are the unstrained crystal's, and the bare levels the strained film's.", "bare_work_function_eV": 5.05}, "fit": "2 cells of CoSi(110) on 4 of TaB₂(10-11), with [1-10] along [1-210], in 52.4 Å² and 136 atoms; the film is strained by −0.4% and −2.8% in the plane and +1.4% along its normal", "values": {"work_of_separation_J_per_m2": 2.45, "shortest_distance_across_A": 1.98, "contact_potential_eV": 0.55}, "standard_errors": {}, "definitions": {"work_of_separation_J_per_m2": "The energy to part the interface into two relaxed slabs, with the film still strained.", "shortest_distance_across_A": "The shortest distance between an atom of the substrate and one of the film.", "contact_potential_eV": "The film's work function less the substrate's, on the bare faces that join."}, "search": ["the learned potential PET-MAD, with D3's dispersion, relaxed 32 placings, and has a work of separation of 2.97 J/m² for this one", "TaB₂ ends, before relaxing and in one cell of its face, in B, Ta at 0.3 Å, B at 0.7 Å, B at 2.1 Å", "CoSi ends, before relaxing and in one cell of its face, in Si, CoSi at 0.6 Å, Co₂ at 1.4 Å, CoSi at 2.1 Å", "CoSi is chiral, and the search may have laid it in either hand"], "other_endings": [], "bonding": "shortest distance across 1.98 Å (Si–B, the film's atom first); contacts within 1.17 times their covalent radii and 0.7 Å of both atoms' shortest: Si–B 5.7 per nm² at 1.98–2.17 Å, Co–B 5.7 per nm² at 2.16–2.37 Å, Si–Ta 11.4 per nm² at 2.55–2.95 Å, Co–Ta 5.7 per nm² at 2.62–3.14 Å", "structure": {"cell_A": [[-6.164, 0.0, 0.0], [0.0, -8.505, 0.0], [0.0, 0.0, 38.4]], "symbols": "B Ta B B Ta B B Ta B B Ta B B Ta B B Ta B B Ta B B Ta B B Ta B B Ta B B Ta B B Ta B B Ta B B Ta B B Ta B B Ta B B Ta B B Ta B B Ta B B Ta B B Ta B B Ta B B Ta B B Ta B Si Co Si Co Co Co Si Si Si Co Si Co Co Co Si Si Si Co Si Co Co Co Si Si Si Co Si Co Co Co Si Si Si Co Si Co Co Co Si Si Si Co Si Co Co Co Si Si Si Co Si Co Co Co Si Si Si Co Si Co Co Co Si Si", "substrate_atoms": 72, "positions_from_the_learned_potential_A": [[-4.62, -2.41, 7.02], [-3.08, -4.19, 7.43], [-3.08, -1.76, 7.3], [-3.08, -0.67, 9.06], [-4.62, -2.48, 9.42], [-4.62, -0.07, 9.74], [-3.08, -3.18, 11.13], [-3.08, -0.77, 11.47], [-4.62, -2.62, 11.82], [-4.62, -1.5, 13.21], [-3.08, -3.36, 13.55], [-3.09, -0.95, 13.89], [-4.63, -4.07, 15.27], [-4.63, -1.68, 15.62], [-3.07, -3.52, 15.97], [-3.06, -2.37, 17.32], [-4.65, -4.19, 17.61], [-4.6, -1.77, 18.09], [-1.54, -2.41, 7.02], [-6.16, -4.19, 7.43], [-6.16, -1.76, 7.3], [-6.16, -0.67, 9.06], [-1.54, -2.48, 9.42], [-1.54, -0.07, 9.74], [-6.16, -3.18, 11.13], [-6.16, -0.77, 11.47], [-1.54, -2.62, 11.82], [-1.54, -1.5, 13.21], [-0.01, -3.36, 13.55], [-6.16, -0.94, 13.89], [-1.54, -4.08, 15.31], [-1.53, -1.66, 15.59], [-0.02, -3.5, 15.99], [-0.0, -2.39, 17.48], [-1.53, -4.22, 17.79], [-1.53, -1.79, 18.0], [-3.08, -6.67, 7.02], [-1.54, -8.45, 7.43], [-1.54, -6.01, 7.3], [-1.54, -4.92, 9.06], [-3.08, -6.73, 9.42], [-3.08, -4.33, 9.74], [-1.54, -7.43, 11.13], [-1.54, -5.02, 11.47], [-3.08, -6.87, 11.82], [-3.08, -5.76, 13.21], [-1.54, -7.61, 13.54], [-1.54, -5.2, 13.91], [-3.08, -8.31, 15.25], [-3.08, -5.92, 15.64], [-1.53, -7.73, 15.95], [-1.54, -6.64, 17.45], [-3.05, -8.48, 17.57], [-3.13, -6.03, 18.03], [-6.16, -6.67, 7.02], [-4.62, -8.45, 7.43], [-4.62, -6.01, 7.3], [-4.62, -4.92, 9.06], [-6.16, -6.73, 9.42], [-6.16, -4.33, 9.74], [-4.62, -7.43, 11.13], [-4.62, -5.02, 11.47], [-6.16, -6.87, 11.82], [-0.0, -5.76, 13.21], [-4.62, -7.6, 13.54], [-4.62, -5.2, 13.9], [-6.16, -8.32, 15.26], [-0.01, -5.9, 15.65], [-4.63, -7.74, 15.96], [-4.66, -6.63, 17.38], [-6.15, -0.01, 17.62], [-0.02, -6.19, 18.25], [-1.7, -4.77, 31.38], [-1.15, -6.88, 30.79], [-5.45, -5.64, 30.84], [-4.97, -3.55, 30.14], [-3.34, -5.65, 29.97], [-0.94, -4.77, 29.22], [-2.82, -3.49, 29.44], [-0.28, -6.94, 28.7], [-4.88, -4.82, 28.33], [-4.24, -6.9, 27.72], [-2.41, -5.62, 27.76], [-1.82, -3.54, 27.07], [-0.27, -5.66, 26.82], [-4.01, -4.77, 26.18], [-5.86, -3.49, 26.18], [-3.36, -6.93, 25.61], [-1.82, -4.81, 25.21], [-1.17, -6.89, 24.64], [-5.47, -5.61, 24.62], [-4.9, -3.53, 23.95], [-3.35, -5.65, 23.72], [-0.9, -4.77, 23.07], [-2.76, -3.49, 23.04], [-0.29, -6.91, 22.49], [-4.9, -4.8, 22.05], [-4.3, -6.91, 21.6], [-2.33, -5.62, 21.49], [-1.76, -3.54, 20.84], [-0.23, -5.61, 20.5], [-3.85, -4.83, 19.96], [-5.82, -3.47, 19.9], [-3.3, -7.06, 19.68], [-1.7, -0.52, 31.38], [-1.15, -2.63, 30.79], [-5.45, -1.39, 30.84], [-4.97, -7.8, 30.14], [-3.34, -1.4, 29.97], [-0.94, -0.52, 29.22], [-2.82, -7.74, 29.44], [-0.28, -2.68, 28.7], [-4.88, -0.57, 28.33], [-4.24, -2.65, 27.72], [-2.41, -1.37, 27.76], [-1.82, -7.79, 27.07], [-0.27, -1.41, 26.82], [-4.01, -0.52, 26.18], [-5.86, -7.74, 26.18], [-3.36, -2.68, 25.61], [-1.82, -0.56, 25.21], [-1.17, -2.65, 24.62], [-5.48, -1.37, 24.63], [-4.9, -7.79, 23.98], [-3.36, -1.42, 23.72], [-0.93, -0.54, 23.12], [-2.78, -7.75, 23.12], [-0.29, -2.68, 22.47], [-4.94, -0.58, 22.1], [-4.24, -2.65, 21.51], [-2.39, -1.38, 21.46], [-1.81, -7.79, 21.05], [-0.29, -1.4, 20.63], [-4.18, -0.62, 19.88], [-5.96, -7.69, 20.03], [-3.2, -2.66, 19.42]], "relaxed_positions_A": [[-4.62, -2.41, 7.02], [-3.08, -4.19, 7.43], [-3.08, -1.76, 7.3], [-3.08, -0.67, 9.06], [-4.62, -2.48, 9.42], [-4.62, -0.07, 9.74], [-3.08, -3.18, 11.13], [-3.08, -0.77, 11.47], [-4.62, -2.62, 11.82], [-4.62, -1.5, 13.21], [-3.08, -3.34, 13.54], [-3.09, -0.94, 13.9], [-4.63, -4.03, 15.27], [-4.63, -1.65, 15.61], [-3.08, -3.49, 15.98], [-3.06, -2.33, 17.35], [-4.65, -4.15, 17.61], [-4.58, -1.73, 18.12], [-1.54, -2.41, 7.02], [-6.16, -4.19, 7.43], [-6.16, -1.76, 7.3], [-6.16, -0.67, 9.06], [-1.54, -2.48, 9.42], [-1.54, -0.07, 9.74], [-6.16, -3.18, 11.13], [-6.16, -0.77, 11.47], [-1.54, -2.62, 11.82], [-1.54, -1.5, 13.21], [0.0, -3.34, 13.54], [-6.15, -0.94, 13.89], [-1.54, -4.05, 15.31], [-1.54, -1.63, 15.58], [-0.02, -3.47, 16.01], [-0.0, -2.34, 17.51], [-1.52, -4.19, 17.8], [-1.53, -1.73, 17.99], [-3.08, -6.67, 7.02], [-1.54, -8.45, 7.43], [-1.54, -6.01, 7.3], [-1.54, -4.92, 9.06], [-3.08, -6.73, 9.42], [-3.08, -4.33, 9.74], [-1.54, -7.43, 11.13], [-1.54, -5.02, 11.47], [-3.08, -6.87, 11.82], [-3.08, -5.76, 13.21], [-1.54, -7.59, 13.53], [-1.55, -5.19, 13.91], [-3.08, -8.28, 15.26], [-3.07, -5.9, 15.65], [-1.53, -7.71, 15.96], [-1.54, -6.59, 17.47], [-3.06, -8.42, 17.58], [-3.15, -5.98, 18.08], [-6.16, -6.67, 7.02], [-4.62, -8.45, 7.43], [-4.62, -6.01, 7.3], [-4.62, -4.92, 9.06], [-6.16, -6.73, 9.42], [-6.16, -4.33, 9.74], [-4.62, -7.43, 11.13], [-4.62, -5.02, 11.47], [-6.16, -6.87, 11.82], [0.0, -5.76, 13.21], [-4.62, -7.58, 13.54], [-4.62, -5.19, 13.91], [-6.16, -8.29, 15.26], [-0.02, -5.89, 15.63], [-4.63, -7.73, 15.98], [-4.68, -6.57, 17.39], [-6.16, 0.04, 17.63], [-0.03, -6.13, 18.26], [-1.69, -4.8, 31.48], [-1.14, -6.91, 30.89], [-5.44, -5.67, 30.94], [-4.96, -3.58, 30.24], [-3.33, -5.67, 30.08], [-0.93, -4.8, 29.33], [-2.81, -3.51, 29.55], [-0.27, -6.96, 28.8], [-4.87, -4.84, 28.44], [-4.23, -6.92, 27.83], [-2.4, -5.64, 27.86], [-1.81, -3.56, 27.18], [-0.26, -5.69, 26.92], [-4.0, -4.8, 26.28], [-5.85, -3.52, 26.28], [-3.35, -6.96, 25.71], [-1.81, -4.84, 25.32], [-1.16, -6.92, 24.72], [-5.46, -5.64, 24.71], [-4.89, -3.56, 24.04], [-3.34, -5.68, 23.8], [-0.9, -4.79, 23.15], [-2.76, -3.52, 23.12], [-0.27, -6.94, 22.57], [-4.87, -4.83, 22.13], [-4.28, -6.94, 21.64], [-2.32, -5.64, 21.56], [-1.75, -3.56, 20.87], [-0.22, -5.66, 20.58], [-3.83, -4.83, 20.0], [-5.81, -3.53, 19.98], [-3.26, -7.06, 19.73], [-1.69, -0.55, 31.48], [-1.14, -2.65, 30.89], [-5.44, -1.42, 30.94], [-4.96, -7.83, 30.24], [-3.33, -1.42, 30.08], [-0.93, -0.54, 29.33], [-2.81, -7.76, 29.55], [-0.27, -2.71, 28.8], [-4.87, -0.59, 28.44], [-4.23, -2.67, 27.83], [-2.4, -1.39, 27.86], [-1.81, -7.82, 27.18], [-0.26, -1.43, 26.92], [-4.0, -0.54, 26.28], [-5.85, -7.77, 26.28], [-3.35, -2.71, 25.71], [-1.81, -0.58, 25.32], [-1.16, -2.68, 24.71], [-5.46, -1.4, 24.72], [-4.89, -7.81, 24.07], [-3.34, -1.45, 23.8], [-0.92, -0.56, 23.19], [-2.77, -7.77, 23.19], [-0.28, -2.71, 22.55], [-4.9, -0.61, 22.18], [-4.23, -2.68, 21.57], [-2.37, -1.41, 21.54], [-1.79, -7.83, 21.09], [-0.25, -1.44, 20.73], [-4.14, -0.62, 19.92], [-5.95, -7.74, 20.1], [-3.24, -2.68, 19.48]], "largest_force_eV_per_A": 0.035}, "run_times": ["structure search with the learned potential PET-MAD and D3 (136 atoms): 223 s on 16 vCPUs (AMD EPYC).", "r²SCAN+rVV10 relaxation of a slab in our DFT code, 3 runs (64 to 136 atoms): 45 to 431 s each on 16 vCPUs (AMD EPYC, Intel Xeon).", "r²SCAN+rVV10 single point of a slab in our DFT code, 3 runs (64 to 136 atoms): 31 to 508 s each on 16 vCPUs (AMD EPYC, Intel Xeon)."]}